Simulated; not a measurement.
{"formula": "Mg2Am3Sb3O14", "space_group": "R-3m", "property": "orbital make-up of the electronic states", "method": {"name": "r²SCAN, with Löwdin's projections of the states", "program": "our DFT code", "known_error": "In our tests on 61 crystals, our DFT code and VASP agreed within 0.05 eV on a centre and 1 point on a share nine times in ten, but another choice of orbitals often changes a share by 10 to 60% of itself, and typically moves a centre by 0.1 eV, or by 0.3 for an early metal's d and 0.7 for a metal's p."}, "notes": ["Our DFT code projects the states on free atoms' orbitals, made orthogonal by Löwdin's method, and our own script averages over energy, so counts and shares are approximate.", "A shell's centre is the mean energy of the middle 80% of its filled states, over all its element's atoms, and its marks are the means around their 10% and 90% points. Its count includes its share of the bonds, so a formally empty shell has one too.", "What a shell has below the lowest energy that is counted, as in the 2s bands of N, O and F, is left out, so its count can be short.", "Energies are from the valence-band top, and states are counted down to −12 eV, or −17 for Sb 5s. A shell may have gaps between its marks, so its centre is a mean and needn't be a level. Weight in a distant band can pull a mark far out, and the centre too.", "In reality the 5f states of Am are much changed by spin–orbit coupling and by correlation, which are left out, so their figures are only a rough guide.", "The shares of the highest filled and the lowest empty state are means over any states that are degenerate with them. Those within 0.3 eV can differ, since a flatter band nearby can outweigh that state.", "The rest of the states lies in shells that aren't named, such as most elements' outer s, or in no orbital, as between the atoms. Most metals' empty p shells aren't projected on, so their neighbours' counts and shares take in part of that weight.", "The d shell of Am is wide enough to take in part of the neighbours' states, so its weight in the filled states can be too high.", "These states are calculated without spin–orbit coupling, which would split Sb 5p.", "The remaining notes are on the crystal's structure and ground state.", "Nearly all the compounds of Am from which the hull is built are copies of like elements' compounds, so a missing competing phase is likelier than usual.", "A partly filled 5f shell has several states in r²SCAN, and a calculation can end in one that is up to 0.1 eV per atom above the lowest, with another gap and another ranking of the magnetic orders. In our tests against measurement, r²SCAN bound trivalent americium too weakly, by about 0.8 eV for each Am atom, and tetravalent by 0.4. So it can make americium divalent where it really isn't.", "The ground state's moments on americium are the spins alone, without the orbital moments that spin–orbit coupling brings. In trivalent americium, the usual kind, the orbital moment cancels the spin, so americium may really have no moment.", "r²SCAN puts the filled 5f levels of americium too high and the empty ones too low, so the real gap may be much wider than r²SCAN's, as it was by 1.5 to 2 eV in our tests of three dioxides.", "The ground state's two gaps alone don't show whether spin–orbit coupling has inverted the bands.", "With spin–orbit coupling a gap in r²SCAN is usually too narrow, unless the bands are inverted, so it needn't be nearer the real one than the gap without.", "r²SCAN can choose the wrong magnetic order, or give one to a crystal that really has none."], "caution": "The crystal's structure or ground state is in some doubt; see the notes after the results.", "values": {"filled_shells": {"Am 6d": {"electrons_per_atom": 1.1, "centre_eV": -4.92, "lower_mark_eV": -6.9, "upper_mark_eV": -3.4}, "Am 5f": {"electrons_per_atom": 6.2, "centre_eV": -0.95, "lower_mark_eV": -2.6, "upper_mark_eV": -0.4}, "Sb 5s": {"electrons_per_atom": 0.7, "centre_eV": -10.27, "lower_mark_eV": -11.4, "upper_mark_eV": -6.8}, "Sb 5p": {"electrons_per_atom": 1.1, "centre_eV": -7.05, "lower_mark_eV": -9.1, "upper_mark_eV": -5.1}, "O 2p": {"electrons_per_atom": 5.0, "centre_eV": -4.62, "lower_mark_eV": -7.5, "upper_mark_eV": -3.2}}, "shares_within_0.3_eV_of_the_valence_band_top_percent": {"Am 5f": 82, "O 2p": 15, "Am 6d": 2, "the rest": 2}, "shares_within_0.3_eV_of_the_conduction_band_bottom_percent": {"Am 5f": 84, "O 2p": 11, "Am 6d": 1, "Sb 5p": 1, "the rest": 3}, "shares_of_the_highest_filled_state_percent": {"Am 5f": 78, "O 2p": 21, "the rest": 2}, "shares_of_the_lowest_empty_state_percent": {"Am 5f": 88, "O 2p": 7, "Sb 5p": 1, "Am 6d": 1, "the rest": 3}, "other_spins_edge_below_the_valence_band_top_eV": 2.81, "other_spins_edge_above_the_conduction_band_bottom_eV": 0.41, "top_and_bottom_have_opposite_spins": false}, "structure": {"cell": {"a": 7.407, "c": 17.533}, "sites": [["Mg", "3a", 0, 0, 0], ["Mg", "3b", 0, 0, 0.5], ["Am", "9d", 0.5, 0, 0.5], ["Sb", "9e", 0.5, 0, 0], ["O", "6c", 0, 0, 0.1136], ["O", "18h", 0.1348, 0.8652, 0.6876], ["O", "18h", 0.144, 0.856, 0.4429]], "relaxed_in": "r²SCAN", "starting_structure": "a guess, made by putting other elements into another crystal's structure, with its cell estimated from like compounds, by learned potentials and a fit to DFT's volumes"}, "ground_state": {"method": "r²SCAN", "program": "our DFT code", "energy_above_hull_meV_per_atom": 0, "magnetic_order": "ferromagnetic", "kind_of_order_is_decided_in_this_method": false}, "notes_on_the_results": {"notes": ["The remaining notes are on the crystal's structure and ground state.", "The magnetic order is undecided, since the lowest states are too close to rank with confidence.", "The gap depends on the order: in r²SCAN and on the same k-points, another state, with opposed spins and no net moment, has a gap that is 0.10 eV wider."]}, "run_times": {"this_property": ["Our DFT code, r²SCAN single point with density of states (22 atoms, 5×5×5 k-mesh, 9×9×9 k-mesh for the density of states, spin-polarised): 78 s on 16 vCPUs (Intel Xeon)."]}}